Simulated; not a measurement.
{"formula": "HfTaNb", "space_group": "I4mm", "property": "relaxed structure and formation energy", "method": {"name": "r²SCAN", "program": "dft", "known_error": "On alloys and other crystals with few anions or none in our tests, it missed measured formation enthalpies by 0.05 eV per atom and volumes by 1.5% on average. Its competing phases and elements may have used any of our builds. Put on one zero, their energies agreed within 0.13 meV per atom in nine of ten, but about one magnetic run in fifty ended in another state."}, "notes": ["A learned potential took the relaxation's first steps, and DFT finished it. No distortion of lower symmetry was looked for, except any that an order of spins or orbitals brings, so the crystal may be unstable against one.", "The values with spin–orbit coupling rest on a further run, with no atom moved. All the others leave it out.", "The hull is built from a list of measured and predicted phases of these elements, in the same method. Most of those were relaxed by a learned potential and then loosely by DFT, which in a few left the potential's cell as it was.", "In our tests the cohesive energies of 22 transition metals missed by 0.4 eV per atom on average, and a compound carries its elements' errors in proportion.", "The states at the Fermi level are averaged over about 0.1 eV.", "The formation energy is relative to hcp Hf, bcc Ta and bcc Nb.", "Our list of phases has no other structure of this formula, so none was compared."], "structure": {"cell": {"a": 3.381, "c": 10.204}, "sites": [["Hf", "2a", 0, 0, 0], ["Ta", "2a", 0, 0, 0.3165], ["Nb", "2a", 0, 0, 0.6791]], "relaxed_in": "r²SCAN", "before_relaxation": {"source": "a calculated one from the Alexandria database", "space_group": "I4mm", "cell": {"a": 3.383, "c": 10.259}, "sites": [["Hf", "2a", 0, 0, 0], ["Ta", "2a", 0, 0, 0.3172], ["Nb", "2a", 0, 0, 0.6786]]}}, "values": {"formation_energy_eV_per_atom": 0.07, "energy_above_hull_meV_per_atom": 74, "cohesive_energy_eV_per_atom": 6.85, "band_gap_eV": 0.0, "states_at_fermi_level_per_eV_per_atom": 1.29, "unenhanced_sommerfeld_coefficient_mJ_per_K2_per_mol_of_atoms": 3.04, "density_g_per_cm3": 12.88, "volume_Å3_per_atom": 19.44, "magnetic_order": "none", "formation_energy_with_spin_orbit_eV_per_atom": 0.067, "band_gap_with_spin_orbit_eV": 0.0, "states_at_fermi_level_with_spin_orbit_per_eV_per_atom": 1.27, "dimensions_of_bonding": 3, "is_polar": true, "nearest_neighbours_Å": {"Ta–Nb": 2.77, "Hf–Nb": 3.01}, "neighbours": {"Hf": "5 Nb (4 at 3.01 and 1 at 3.27 Å), 5 Ta (4 at 3.04 and 1 at 3.23 Å) and 4 Hf at 3.38 Å", "Ta": "4 Nb at 2.77 Å, 5 Hf (4 at 3.04 and 1 at 3.23 Å) and 4 Ta at 3.38 Å", "Nb": "4 Ta at 2.77 Å, 5 Hf (4 at 3.01 and 1 at 3.27 Å) and 4 Nb at 3.38 Å"}, "lowest_mixture_of_other_formulas": [{"formula": "Ta2Nb3", "space_group": "C2/m", "share_of_atoms": 0.556, "formation_energy_eV_per_atom": -0.005, "structure_is_by_analogy": true}, {"formula": "Hf", "share_of_atoms": 0.333}, {"formula": "Ta", "space_group": "P-42_1m", "share_of_atoms": 0.111, "formation_energy_eV_per_atom": -0.01, "lies_below_the_elements_reference": true, "structure_is_from": "the Materials Project"}], "energy_above_that_mixture_meV_per_atom": 74}, "notes_on_the_results": {"notes": ["No lower state came from starting with parallel or opposed spins."]}, "run_times": {"relaxation_and_ground_state": ["The learned potential PET-MAD, first guess at the structure, which DFT may not use (3 atoms): 15 s on 4 vCPUs (AMD EPYC).", "r²SCAN single point, 13 runs: from 6 s (3 atoms, 576 k-points, light settings) to 31 s (6 atoms, 288 k-points, spin-polarised, light settings) on 4 vCPUs, summing to 2.6 min.", "r²SCAN relaxation (3 atoms, 800 k-points, 5 steps): 9 s on 4 vCPUs (AMD EPYC).", "r²SCAN relaxation (3 atoms, 4,000 k-points, 4 steps): 20 s on 16 vCPUs (Intel Xeon).", "r²SCAN single point with band energies (3 atoms, 800 k-points, bands at 348 k-points): 13 s on 4 vCPUs (AMD EPYC).", "r²SCAN single point with density of states (3 atoms, 3,087 k-points): 23 s on 4 vCPUs (Intel Xeon).", "r²SCAN+SOC single point with density of states (3 atoms, 3,087 k-points): 17 s on 16 vCPUs (Intel Xeon).", "Together these used 24 vCPU-minutes."]}}